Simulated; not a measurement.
{"formula": "Hf6Ni16Ge7", "space_group": "Fm-3m", "property": "shifts of the vibrations at Γ with pressure", "method": {"name": "harmonic modes at Γ, from force constants by perturbation theory in r²SCAN, in cells with 2% less and more volume, with the shape and atoms relaxed", "program": "The DFT code, with our own scripts for the modes and their slopes", "known_error": "In our only test on a metal, Sb, the slope was nearly twice the measured one, while in 14 insulators without moments, half of 62 measured slopes, all under 10 cm⁻¹ per GPa, were met within 0.4."}, "notes": ["A Grüneisen parameter is −d ln ν/d ln V, and a slope is that times the frequency over the bulk modulus, both at zero pressure and 0 K.", "In our tests, two codes' Grüneisen parameters differed by up to 0.15 for lines above 170 cm⁻¹, and mostly by up to 0.4 for those from 90 to 150, and none under 90 was compared. For a line near 90 cm⁻¹ that pressure softens fast, they were −5.9 and −4.4.", "In our tests on 20 non-magnetic metals in r²SCAN, 1.5 times the k-points along each axis changed the highest line's Grüneisen parameter by 3% or less in 18, and by 10 and 14% in the other two.", "The k-points can move a metal's low modes far: in our tests a denser mesh raised one by half in one metal, and made a large imaginary one real in another.", "The values leave out spin–orbit coupling."], "caution": "Some of these results are doubtful; see the notes after them.", "structure": {"cell": {"a": 11.504}, "sites": [["Hf", "24e", 0.2948, 0, 0], ["Ni", "32f", 0.1185, 0.1185, 0.1185], ["Ni", "32f", 0.3316, 0.3316, 0.3316], ["Ge", "4a", 0, 0, 0], ["Ge", "24d", 0, 0.25, 0.25]], "relaxed_in": "r²SCAN", "starting_structure": "a calculated one from the Materials Project"}, "values": {"highest_mode_slope_cm-1_per_GPa": 3.3, "highest_mode_gruneisen_parameter": 2.06, "least_gruneisen_parameter_of_modes_from_50_cm-1": 1.45, "modes": [{"frequency_cm-1": 82, "symmetry": "Eg", "allowed_in": "Raman", "gruneisen_parameter": 1.5, "slope_cm-1_per_GPa": 0.6, "kinetic_energy_and_motion": "Hf 93%"}, {"frequency_cm-1": 98, "symmetry": "T2u", "allowed_in": "neither Raman nor infrared", "gruneisen_parameter": 2.1, "slope_cm-1_per_GPa": 1.1, "kinetic_energy_and_motion": "Hf 76%, Ge 21%"}, {"frequency_cm-1": 104, "symmetry": "T1u", "allowed_in": "infrared", "gruneisen_parameter": 2.0, "slope_cm-1_per_GPa": 1.1, "kinetic_energy_and_motion": "Hf 66%, Ge 21%"}, {"frequency_cm-1": 112, "symmetry": "T1g", "allowed_in": "neither Raman nor infrared", "gruneisen_parameter": 2.0, "slope_cm-1_per_GPa": 1.1, "kinetic_energy_and_motion": "Hf 92%"}, {"frequency_cm-1": 124, "symmetry": "Eu", "allowed_in": "neither Raman nor infrared", "gruneisen_parameter": 1.9, "slope_cm-1_per_GPa": 1.2, "kinetic_energy_and_motion": "Ge 50%, Ni 50%"}, {"frequency_cm-1": 124, "symmetry": "T1u", "allowed_in": "infrared", "gruneisen_parameter": 2.1, "slope_cm-1_per_GPa": 1.4, "kinetic_energy_and_motion": "Hf 51%, Ge 25%, Ni 24%"}, {"frequency_cm-1": 126, "symmetry": "T2g", "allowed_in": "Raman", "gruneisen_parameter": 1.6, "slope_cm-1_per_GPa": 1.0, "kinetic_energy_and_motion": "Hf 71%, Ni 29%"}, {"frequency_cm-1": 127, "symmetry": "A1g", "allowed_in": "Raman", "gruneisen_parameter": 2.4, "slope_cm-1_per_GPa": 1.5, "kinetic_energy_and_motion": "Hf 99%"}, {"frequency_cm-1": 130, "symmetry": "T2u", "allowed_in": "neither Raman nor infrared", "gruneisen_parameter": 1.7, "slope_cm-1_per_GPa": 1.1, "kinetic_energy_and_motion": "Ni 55%, Ge 45%"}, {"frequency_cm-1": 134, "symmetry": "T1u", "allowed_in": "infrared", "gruneisen_parameter": 2.0, "slope_cm-1_per_GPa": 1.3, "kinetic_energy_and_motion": "Ge 48%, Ni 36%, Hf 16%"}, {"frequency_cm-1": 147, "symmetry": "Eu", "allowed_in": "neither Raman nor infrared", "gruneisen_parameter": 2.4, "slope_cm-1_per_GPa": 1.8, "kinetic_energy_and_motion": "Ni 100%"}, {"frequency_cm-1": 148, "symmetry": "T1g", "allowed_in": "neither Raman nor infrared", "gruneisen_parameter": 2.3, "slope_cm-1_per_GPa": 1.7, "kinetic_energy_and_motion": "Ni 93%"}, {"frequency_cm-1": 158, "symmetry": "T1u", "allowed_in": "infrared", "gruneisen_parameter": 1.7, "slope_cm-1_per_GPa": 1.4, "kinetic_energy_and_motion": "Ni 67%, Ge 28%"}, {"frequency_cm-1": 161, "symmetry": "T2g", "allowed_in": "Raman", "gruneisen_parameter": 2.3, "slope_cm-1_per_GPa": 1.9, "kinetic_energy_and_motion": "Ni 73%, Hf 27%"}, {"frequency_cm-1": 171, "symmetry": "T1u", "allowed_in": "infrared", "gruneisen_parameter": 1.76, "slope_cm-1_per_GPa": 1.5, "kinetic_energy_and_motion": "Ni 82%, Ge 16%"}, {"frequency_cm-1": 173, "symmetry": "T2u", "allowed_in": "neither Raman nor infrared", "gruneisen_parameter": 1.45, "slope_cm-1_per_GPa": 1.3, "kinetic_energy_and_motion": "Ge 48%, Ni 33%, Hf 19%"}, {"frequency_cm-1": 178, "symmetry": "T2g", "allowed_in": "Raman", "gruneisen_parameter": 2.09, "slope_cm-1_per_GPa": 1.9, "kinetic_energy_and_motion": "Ni 99%"}, {"frequency_cm-1": 178, "symmetry": "Eg", "allowed_in": "Raman", "gruneisen_parameter": 2.46, "slope_cm-1_per_GPa": 2.2, "kinetic_energy_and_motion": "Ni 93%"}, {"frequency_cm-1": 184, "symmetry": "A2u", "allowed_in": "neither Raman nor infrared", "gruneisen_parameter": 2.21, "slope_cm-1_per_GPa": 2.1, "kinetic_energy_and_motion": "Ni 98%"}, {"frequency_cm-1": 190, "symmetry": "T2g", "allowed_in": "Raman", "gruneisen_parameter": 2.3, "slope_cm-1_per_GPa": 2.2, "kinetic_energy_and_motion": "Ni 100%"}, {"frequency_cm-1": 203, "symmetry": "T1u", "allowed_in": "infrared", "gruneisen_parameter": 2.22, "slope_cm-1_per_GPa": 2.3, "kinetic_energy_and_motion": "Ge 62%, Ni 30%; stretches Ni–Ge"}, {"frequency_cm-1": 208, "symmetry": "A1g", "allowed_in": "Raman", "gruneisen_parameter": 2.14, "slope_cm-1_per_GPa": 2.2, "kinetic_energy_and_motion": "Ni 100%"}, {"frequency_cm-1": 208, "symmetry": "T2u", "allowed_in": "neither Raman nor infrared", "gruneisen_parameter": 2.42, "slope_cm-1_per_GPa": 2.5, "kinetic_energy_and_motion": "Ge 52%, Ni 45%; stretches Ni–Ge"}, {"frequency_cm-1": 222, "symmetry": "A2u", "allowed_in": "neither Raman nor infrared", "gruneisen_parameter": 2.22, "slope_cm-1_per_GPa": 2.5, "kinetic_energy_and_motion": "Ni 96%"}, {"frequency_cm-1": 234, "symmetry": "T1g", "allowed_in": "neither Raman nor infrared", "gruneisen_parameter": 2.13, "slope_cm-1_per_GPa": 2.5, "kinetic_energy_and_motion": "Ni 99%; stretches Ni–Ge"}, {"frequency_cm-1": 238, "symmetry": "T1u", "allowed_in": "infrared", "gruneisen_parameter": 1.8, "slope_cm-1_per_GPa": 2.2, "kinetic_energy_and_motion": "Ge 82%"}, {"frequency_cm-1": 250, "symmetry": "A1g", "allowed_in": "Raman", "gruneisen_parameter": 2.13, "slope_cm-1_per_GPa": 2.7, "kinetic_energy_and_motion": "Ni 99%"}, {"frequency_cm-1": 253, "symmetry": "T2g", "allowed_in": "Raman", "gruneisen_parameter": 2.26, "slope_cm-1_per_GPa": 2.9, "kinetic_energy_and_motion": "Ni 100%; stretches Ni–Ge"}, {"frequency_cm-1": 255, "symmetry": "Eg", "allowed_in": "Raman", "gruneisen_parameter": 2.08, "slope_cm-1_per_GPa": 2.7, "kinetic_energy_and_motion": "Ni 100%; stretches Ni–Ge"}, {"frequency_cm-1": 263, "symmetry": "A2u", "allowed_in": "neither Raman nor infrared", "gruneisen_parameter": 1.93, "slope_cm-1_per_GPa": 2.6, "kinetic_energy_and_motion": "Ge 94%; stretches Ni–Ge"}, {"frequency_cm-1": 277, "symmetry": "T1u", "allowed_in": "infrared", "gruneisen_parameter": 2.08, "slope_cm-1_per_GPa": 2.9, "kinetic_energy_and_motion": "Ge 52%, Ni 48%; stretches Ni–Ge"}, {"frequency_cm-1": 287, "symmetry": "T2u", "allowed_in": "neither Raman nor infrared", "gruneisen_parameter": 2.02, "slope_cm-1_per_GPa": 2.9, "kinetic_energy_and_motion": "Ni 64%, Ge 35%; stretches Ni–Ge"}, {"frequency_cm-1": 320, "symmetry": "T1u", "allowed_in": "infrared", "gruneisen_parameter": 2.07, "slope_cm-1_per_GPa": 3.4, "kinetic_energy_and_motion": "Ni 53%, Ge 46%; stretches Ni–Ge"}, {"frequency_cm-1": 321, "symmetry": "Eu", "allowed_in": "neither Raman nor infrared", "gruneisen_parameter": 2.06, "slope_cm-1_per_GPa": 3.3, "kinetic_energy_and_motion": "Ni 51%, Ge 49%; stretches Ni–Ge"}], "bulk_modulus_GPa": 198}, "ground_state": {"method": "r²SCAN", "program": "dft", "energy_above_hull_meV_per_atom": 0, "magnetic_order": "none"}, "notes_on_the_results": {"notes": ["If it's really a metal, free electrons largely hide the infrared lines.", "A separate calculation of its harmonic spectrum, by frozen waves, found no imaginary mode at its own wavevectors."]}, "run_times": {"this_property": ["r²SCAN relaxation in a fixed cell, 3 runs (29 atoms, 6×6×6 k-mesh): from 24 s (2 steps) to 56 s (3 steps) on 16 vCPUs (Intel Xeon), summing to 2.2 min.", "r²SCAN DFPT Γ-point phonons with their ground state (29 atoms, 6×6×6 k-mesh): 4.6 h on 16 vCPUs (AMD EPYC).", "r²SCAN DFPT Γ-point phonons with their ground state, 2 runs (29 atoms, 6×6×6 k-mesh): 86 min to 2.1 h each on 32 vCPUs.", "Together these used 187 vCPU-hours."]}}